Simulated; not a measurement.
{"formula": "FeCo", "space_group": "Cmmm", "property": "optical response and colour of a metal", "method": {"name": "r²SCAN", "program": "dft", "known_error": "In our tests on 21 metals, its reflectance near 633 nm missed the measured one by 4 percentage points in the median, but by 19 to 28 in copper, TiN and AuAl₂, and in an earlier test by 38 in VN."}, "notes": ["The spectrum is that of independent particles, without local fields or spin–orbit coupling. The free electrons' damping isn't calculated, but taken as 0.1 eV. The transitions between bands are smeared by 0.1 eV, and their lifetimes, which would smooth peaks and dips, are left out.", "A reflectance is a flat surface's at normal incidence, and the colour is that of its mirror reflection in daylight. They and ε are means over polarisations. The film is free-standing and has that mean ε, and the sunlight is AM1.5G. The sphere is far smaller than the wavelength, and a value for a range is a mean over photon energy. The dip is the lowest clear local minimum from 390 to 750 nm, and its place is only rough.", "These are the figures of the magnetic order that is given, and can change much with that order. The plasma energy and colour can be far off if the moments are false.", "The lowest plasmon is taken as the first energy at which ε₁ rises through zero with an ε₂ under 2, or under 5 if that zero is sharp. The strongest peak of energy loss can lie far higher.", "The remaining notes are on the crystal's structure and ground state.", "r²SCAN puts the magnetic metals Cr, Fe and Co too low in energy beside many of their compounds, so one that has been made can seem unstable, most of all where that element is among its competing phases.", "r²SCAN can give a metal moments that are too large, or that the real one lacks, and can choose the wrong order."], "structure": {"cell": {"a": 4.004, "b": 12.051, "c": 2.828}, "sites": [["Fe", "2a", 0, 0, 0], ["Fe", "4j", 0, 0.1685, 0.5], ["Co", "2c", 0.5, 0, 0.5], ["Co", "4i", 0, 0.3342, 0]], "relaxed_in": "r²SCAN", "starting_structure": "a calculated one from the Alexandria database"}, "values": {"unscreened_plasma_energy_of_free_electrons_eV": 7.07, "polarisation_of_plasmon_and_onset": "none, as they are those of the mean ε", "lowest_plasmon_eV": 6.91, "interband_onset_eV": null, "reflectance_percent": {"450 nm": 50, "550 nm": 52, "633 nm": 52, "650 nm": 53}, "permittivity_at_633_nm": {"ε1": -1.1, "ε2": 17}, "dip_in_reflectance": {"wavelength_nm": 430, "reflectance_percent": 50}, "interband_ε2": {"0.5 eV": 29, "0.75 eV": 18, "1 eV": 16, "1.25 eV": 14, "1.5 eV": 15, "2 eV": 16, "3 eV": 18, "5 eV": 5.0}, "plasmonic_quality_−ε1/ε2_at_633_nm": 0.06, "colour_CIELAB": {"L*": 77, "a*": 0, "b*": 1, "C*": 1}, "sunlight_absorbed_by_an_opaque_piece_percent": 36, "daylight_through_a_10_nm_film_percent": 25, "width_of_hyperbolic_range_eV": 0.0, "absorption_of_a_small_sphere_in_water_um2_per_um3": {"400 to 700 nm": 15, "700 to 1350 nm": 6.2}, "mean_interband_ε2_from_800_to_2500_nm": 17}, "ground_state": {"method": "r²SCAN", "program": "dft", "energy_above_hull_meV_per_atom": 68, "magnetic_order": "ferromagnetic"}, "notes_on_the_results": {"notes": ["The mean ε₁ first rises through zero at 2.37 eV, but with an ε₂ of 17 that is too damped to count as a plasmon. The lowest zero that is sharp, or has little loss, is the plasmon at 6.91 eV. By axis, the lowest plasmons are: 6.87 eV (a zero at 2.16 eV is too damped) along a, 6.87 eV (a zero at 1.91 eV is too damped) along b and 7.00 eV (a zero at 2.60 eV is too damped) along c.", "Up to 8 eV, the mean ε₂ of the transitions between bands has local peaks of 20 at 3.3 eV and 6.9 at 7.5 eV. It is already over 1 at 0.3 eV, the lowest energy that is looked at, so no onset is given. A clear window, in which it stays under 1 just above the plasmon, is looked for only where the plasmon lies under 5 eV.", "At 633 nm, by axis, ε is −1.8 + 16i along a, 0.55 + 17i along b and −2.0 + 17i along c. Depending on the polarisation, it reflects 53% along a, 50% along b and 54% along c, a contrast of 3 points by the unrounded values.", "The absorption of a small sphere of it in water has no strong, clear peak between 0.5 and 5 eV, but rises to 93 μm² per μm³ by 5 eV. The sphere's plasmon needs ε₁ near −3.5 and a small ε₂.", "From 1.91 eV to 2.86 eV, ε₁ is negative for one polarisation and positive for another, and that is the widest of several such stretches. But to count as hyperbolic it has to be larger in size than ε₂ in both, and no such range is 0.05 eV wide. Within that stretch it comes nearest at 2.20 eV, where ε is 0.22 + 17i along a, 1.5 + 18i along b and −1.8 + 17i along c.", "The remaining notes are on the crystal's structure and ground state.", "The crystal lies 68 meV per atom above another structure of this formula, a measured one (COD 9004229) in space group Pm-3m."]}, "run_times": {"this_property": ["r²SCAN single point with independent-particle optics (6 atoms, 1,152 k-points, 112 bands, k·p interpolation between the k-points, spin-polarised): 6.8 min on 4 vCPUs (Intel Xeon)."]}}